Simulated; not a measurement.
{"formula": "PdRhO4", "space_group": "Fdd2", "property": "orbital make-up of the electronic states", "method": {"name": "r²SCAN, with Löwdin's projections of the states", "program": "our DFT code", "known_error": "In our tests on 61 crystals, our DFT code and VASP agreed within 0.05 eV on a centre and 1 point on a share nine times in ten, but another choice of orbitals often changes a share by 10 to 60% of itself, and typically moves a centre by 0.1 eV, or by 0.3 for an early metal's d and 0.7 for a metal's p."}, "notes": ["Our DFT code projects the states on free atoms' orbitals, made orthogonal by Löwdin's method, and our own script averages over energy, so counts and shares are approximate.", "A shell's centre is the mean energy of the middle 80% of its filled states, over all its element's atoms, and its marks are the means around their 10% and 90% points. Its count includes its share of the bonds, so a formally empty shell has one too.", "What a shell has below the lowest energy that is counted, as in the 2s bands of N, O and F, is left out, so its count can be short.", "Energies are from the Fermi level, and states are counted down to −12 eV. A shell may have gaps between its marks, so its centre is a mean and needn't be a level. Weight in a distant band can pull a mark far out, and the centre too.", "Densities of states are of both spins, and are converged to about 5%, except beside narrow peaks and in dips. Those at the Fermi level are averaged over about 0.1 eV, so beside a steep edge they take in its tail.", "The rest of the states lies in shells that aren't named, such as most elements' outer s, or in no orbital, as between the atoms. Most metals' empty p shells aren't projected on, so their neighbours' counts and shares take in part of that weight.", "The remaining notes are on the crystal's structure and ground state.", "Without a U, r²SCAN can turn an insulating oxide or halide with moments into a metal.", "r²SCAN can give a metal moments that are too large, or that the real one lacks, and can choose the wrong order."], "caution": "The crystal's structure or ground state is in some doubt; see the notes after the results.", "structure": {"cell": {"a": 8.789, "b": 9.223, "c": 6.163}, "sites": [["Pd", "8a", 0, 0, 0], ["Rh", "8a", 0, 0, 0.5], ["O", "16b", 0.1134, 0.0841, 0.7474], ["O", "16b", 0.1192, 0.0737, 0.2515]], "relaxed_in": "r²SCAN", "starting_structure": "a calculated one from the Alexandria database"}, "values": {"filled_shells": {"Pd 4d": {"electrons_per_atom": 7.9, "centre_eV": -4.44, "lower_mark_eV": -7.3, "upper_mark_eV": -1.6}, "Rh 4d": {"electrons_per_atom": 6.9, "centre_eV": -3.63, "lower_mark_eV": -7.3, "upper_mark_eV": -0.7}, "O 2p": {"electrons_per_atom": 4.8, "centre_eV": -4.23, "lower_mark_eV": -7.3, "upper_mark_eV": -1.1}}, "states_at_the_fermi_level_per_eV_per_atom": 0.19, "mean_states_per_eV_per_atom_in_ranges_from_the_fermi_level": {"−1.5 to 0 eV": 0.58, "−0.3 to 0 eV": 0.36, "0 to 0.3 eV": 0.23, "0 to 1.5 eV": 0.35}, "shares_at_the_fermi_level_percent": {"O 2p": 49, "Rh 4d": 35, "Pd 4d": 12, "the rest": 4}, "states_at_the_fermi_level_per_eV_per_atom_of_its_element": {"Pd 4d": 0.14, "Rh 4d": 0.4, "O 2p": 0.14}}, "ground_state": {"method": "r²SCAN", "program": "our DFT code", "energy_above_hull_meV_per_atom": 10, "magnetic_order": "ferromagnetic"}, "notes_on_the_results": {"notes": ["Within 1.5 eV of the Fermi level the density of states, per eV and atom and averaged over about 0.1 eV, is highest (0.81) at the lower end of that range. Within 1.5 eV of the Fermi level it is lowest (0.19) at +0.05 eV.", "The remaining notes are on the crystal's structure and ground state.", "The crystal's relaxation began in space group I4_1md with 12 atoms in the primitive cell, and didn't keep that symmetry.", "The ground state leaves out spin–orbit coupling, which is strong on Rh, and can change or remove the moments, and with them the order and any gap."]}, "run_times": {"this_property": ["Our DFT code, r²SCAN single point with density of states (48 atoms, 112 k-points, 637-point k-mesh for the density of states, spin-polarised): 42 min on 16 vCPUs (Intel Xeon)."]}}